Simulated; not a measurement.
{"formula": "MgRh2As", "space_group": "P4/mmm", "property": "electric field gradients and quadrupole couplings", "method": {"name": "r²SCAN", "program": "dft", "known_error": "In our tests on 74 crystals, 83 quadrupole couplings of various elements lay typically 10% from the measured ones, and within 25% four times in five, though small ones can be far off."}, "notes": ["The gradients are for atoms at rest. Vzz is the tensor's principal value of largest size. A coupling is the size of eQVzz/h, for the isotope's tabulated quadrupole moment Q (Stone, IAEA, INDC(NDS)-0833, 2021)."], "caution": "Some of these results are doubtful; see the notes after them.", "values": {"sites": {"Mg": {"Vzz_1e21_V_per_m2": -1.95, "asymmetry": 0.0, "isotope": "25Mg", "quadrupole_coupling_size_MHz": 9.36, "highest_NQR_line_MHz": 2.81}, "Rh": {"Vzz_1e21_V_per_m2": -6.2, "asymmetry": 0.53}, "As": {"Vzz_1e21_V_per_m2": -3.27, "asymmetry": 0.0, "Vzz_axis": "along c", "isotope": "75As", "quadrupole_coupling_size_MHz": 24.6, "highest_NQR_line_MHz": 12.3}}}, "structure": {"cell": {"a": 4.09, "c": 3.41}, "sites": [["Mg", "1a", 0, 0, 0], ["Rh", "2e", 0, 0.5, 0.5], ["As", "1c", 0.5, 0.5, 0]], "relaxed_in": "r²SCAN", "starting_structure": "a calculated one from the Alexandria database"}, "ground_state": {"method": "r²SCAN", "program": "dft", "energy_above_hull_meV_per_atom": 119, "magnetic_order": "none"}, "notes_on_the_results": {"notes": ["By Löwdin's projections, As's p orbital along the axis of Vzz holds 1.19 electrons, and the two across it 1.23 each on average. These counts move charge from anions to cations, so they compare only between sites with like neighbours, and to about 0.03 electron. In our tests an imbalance of under 0.2 electron followed the gradient poorly.", "At Mg and Rh, a coarser mesh of k-points may change the gradient by up to a quarter, or by 0.04 × 10²¹ V/m² where it is small."]}, "run_times": {"this_property": ["r²SCAN single point with electric field gradients (4 atoms, 17,248 k-points): 16 s on 16 vCPUs (Intel Xeon).", "r²SCAN single point with electric field gradients (4 atoms, 6,664 k-points): 38 s on 4 vCPUs (Intel Xeon).", "r²SCAN single point (4 atoms, 3,718 k-points): 26 s on 4 vCPUs (Intel Xeon).", "Together these used 8.5 vCPU-minutes."]}}